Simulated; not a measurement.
{"formula": "Ti2MoNi", "space_group": "P4/mmm", "property": "orbital make-up of the electronic states", "method": {"name": "r²SCAN, with Löwdin's projections of the states", "program": "our DFT code", "known_error": "In our tests on 61 crystals, our DFT code and VASP agreed within 0.05 eV on a centre and 1 point on a share nine times in ten, but another choice of orbitals often changes a share by 10 to 60% of itself, and typically moves a centre by 0.1 eV, or by 0.3 for an early metal's d and 0.7 for a metal's p."}, "notes": ["Our DFT code projects the states on free atoms' orbitals, made orthogonal by Löwdin's method, and our own script averages over energy, so counts and shares are approximate.", "A shell's centre is the mean energy of the middle 80% of its filled states, over all its element's atoms, and its marks are the means around their 10% and 90% points. Its count includes its share of the bonds, so a formally empty shell has one too.", "Energies are from the Fermi level, and states are counted down to −12 eV, or −17 for Ti 3d and Mo 4d. A shell may have gaps between its marks, so its centre is a mean and needn't be a level. Weight in a distant band can pull a mark far out, and the centre too.", "Densities of states are of both spins, and are converged to about 5%, except beside narrow peaks and in dips. Those at the Fermi level are averaged over about 0.1 eV, so beside a steep edge they take in its tail.", "The rest of the states lies in shells that aren't named, such as most elements' outer s, or in no orbital, as between the atoms. Most metals' empty p shells aren't projected on, so their neighbours' counts and shares take in part of that weight."], "values": {"filled_shells": {"Ti 3d": {"electrons_per_atom": 2.8, "centre_eV": -1.83, "lower_mark_eV": -3.6, "upper_mark_eV": -0.4}, "Mo 4d": {"electrons_per_atom": 5.6, "centre_eV": -1.81, "lower_mark_eV": -3.6, "upper_mark_eV": -0.5}, "Ni 3d": {"electrons_per_atom": 8.8, "centre_eV": -2.36, "lower_mark_eV": -3.2, "upper_mark_eV": -1.2}}, "states_at_the_fermi_level_per_eV_per_atom": 0.65, "mean_states_per_eV_per_atom_in_ranges_from_the_fermi_level": {"−1.5 to 0 eV": 1.19, "−0.3 to 0 eV": 0.77, "0 to 0.3 eV": 0.73, "0 to 1.5 eV": 0.86}, "shares_at_the_fermi_level_percent": {"Ti 3d": 44, "Mo 4d": 21, "Ni 3d": 17, "the rest": 18}, "states_at_the_fermi_level_per_eV_per_atom_of_its_element": {"Ti 3d": 0.58, "Mo 4d": 0.54, "Ni 3d": 0.45}}, "structure": {"cell": {"a": 4.296, "c": 3.134}, "sites": [["Ti", "2e", 0, 0.5, 0.5], ["Mo", "1a", 0, 0, 0], ["Ni", "1c", 0.5, 0.5, 0]], "relaxed_in": "r²SCAN", "starting_structure": "a calculated one from the Open Quantum Materials Database"}, "ground_state": {"method": "r²SCAN", "program": "our DFT code", "energy_above_hull_meV_per_atom": 21, "magnetic_order": "none"}, "notes_on_the_results": {"notes": ["Within 1.5 eV of the Fermi level the density of states, per eV and atom and averaged over about 0.1 eV, is highest (1.55) at −0.80 eV. Within 1.5 eV of the Fermi level it is lowest (0.65) at the Fermi level.", "The remaining notes are on the crystal's structure and ground state.", "The crystal lies 21 meV per atom above another structure of this formula, one from the Materials Project in space group Fm-3m."]}, "run_times": {"this_property": ["Our DFT code, r²SCAN single point with density of states (4 atoms, 704 k-points, 4,725-point k-mesh for the density of states): 22 s on 4 vCPUs (Intel Xeon)."]}}